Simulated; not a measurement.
{"title": "Selective deposition: binding and first reactions of Rh(acac)₃ [tris(acetylacetonato)rhodium] on amorphous Si₃N₄ with 4.3 NH₂ and 4.3 NH per nm²", "notation": "A star marks what is bound to the surface. acac is acetylacetonato.", "series": [{"series": "Selective deposition: Rh(acac)₃ [tris(acetylacetonato)rhodium] on each surface", "what_changes": "the surface"}, {"series": "Selective deposition: each precursor on amorphous Si₃N₄ with 4.3 NH₂ and 4.3 NH per nm²", "what_changes": "the precursor"}], "method": {"slab": "The slab was cut from a glass that learned NEP potentials quenched from the melt, and that r²SCAN+rVV10 relaxed to zero stress. Its lower part is held, and the cut bonds there are capped with H. The learned PET-MAD-S 1.6 annealed both the glass and the slab's top, and r²SCAN+rVV10 then chose among several forms. The cell holds 2 copies of that patch, and the counts and areas in its description are for one. For this record DFT relaxed all but the 78 held atoms of the slab's 210 (Si₆₂N₉₂H₅₆), in a periodic cell of 14.85 by 15.68 Å at 91° (2.33 nm²) that is 32.5 Å high.", "dft": "Plane-wave PAW DFT, with a cutoff of 540 eV (around which the plane waves fade out), the Γ point alone, Gaussian smearing of 0.01 eV and a dipole correction. Each gas is one molecule in a box, at the same cutoff. Structures were converged on r²SCAN+rVV10's own forces, to 0.03 eV/Å unless a doubt says otherwise, by our optimiser, in which a learned potential only chooses the next point. Each energy is then a single point with a search for lower electronic states, magnetic ones included. The values in HSE06-D3(BJ), optB88-vdW, rev-vdW-DF2 and ωB97M-V are such single points on r²SCAN+rVV10's structures, and not those methods' own minima or saddles.", "search_for_poses": "Poses of the whole molecule were proposed by the learned potential PET-MAD-S 1.6.0 and another learned potential, from 240 starts and by brief heating. DFT relaxed 6 of the lowest. The bound state is the lowest that stayed whole, of those and of the reactions' own starts, and a lower one may exist.", "search_for_reactions": "The sorts of reaction were chosen by rule, from the molecule's groups and the face's sites. Each was searched with the potential PET-MAD (PET-MAD-S 1.6, learned from r²SCAN without spin), with D3(BJ) added, from many docked starts at a few sites of each kind and from the lowest poses, by climbing from half-made bonds and by driving them. A second search with a learned potential proposed further paths. DFT followed the likeliest paths of the likeliest sorts, going by their tops and by how firmly their products are held. A product is its own path's, and a lower one may lie at another site. A saddle has a negative curvature in DFT, and was followed down on both sides. No barrier was searched for between the gas, the bound state and a path's own start. A lower path, or another reaction altogether, may exist.", "warnings": "The optimiser's points go through the program's interface for dynamics, which can warn of a trajectory's energy whenever the search jumps to an unrelated structure. A real change of electronic state at a given structure shows against its single point, and is then listed as a doubt.", "states": "All of these are r²SCAN+rVV10's, unless a key names another method. An atom's number is its place in the cell, and a bonded neighbour is any atom within about 1.3 times the sum of the covalent radii, which at a saddle can be a mere contact. Energies count from the surface before the step, with any arriving gas far away. An imaginary wavenumber is from DFT's curvature along a direction that the optimiser's model gave, so its size is a lower limit. A slab's gap and edges are those of the whole thin slab at its k-points, surface states and underside included, so they aren't the material's own. Where a molecule has no bound empty level, its LUMO is a state of its box. The dipole is the whole cell's, and is positive where its positive end is on top. Lists of vibrations hold the other atoms still, and so can give a smaller imaginary one. Positions are those of the molecule and the atoms that hold it, with the vacuum along +z."}, "known_errors": ["This method's transition states missed our check against measurements: r²SCAN+rVV10 put 18 of 19, mostly of small molecules on silicon and metals, lower against the gas than experiments do, and was off by 0.38 eV on average (76% of their mean size, or 3.7 decades in a rate at 250 °C), and rev-vdW-DF2 by 0.30 eV (59%). A second check judged r²SCAN+rVV10's mean errors by pass marks that we fixed beforehand. Its measurements are mostly of small molecules, and its desorptions mostly of weakly bound ones, near 200 K. The 55 free-energy barriers to desorption from metals were 22% off, mostly too high, which passes, but is no better than guessing one value for all (rev-vdW-DF2 was 30% off, mostly too low, and misses). Without Au and Ag r²SCAN+rVV10's error is 32%, which would miss. The 31 on bare oxides and graphite were 18% off, which passes (rev-vdW-DF2 was 29% off, and misses). The 20 prefactors of desorption were 1.5 decades off, mostly too high, which only just passes, but is no better than guessing one value for all. The 16 free-energy barriers to a first reaction on metals were 26% off, mostly too low, which misses (rev-vdW-DF2 was 26% off, mostly too low, and misses). The 14 free-energy barriers to a layer's decomposition on metals were 51% off, mostly too high, which misses, and is no better than guessing one value for all (rev-vdW-DF2 was 50% off, and misses). The worst was four times too high, in a perfect layer that left its fragments no free site, and 3 more layers gave no value. The 10 chances that a precursor reacts at a collision were 4.2 decades off, too high in 8, which misses, and is no better than guessing one value for all (rev-vdW-DF2 was 4.0 decades off, too high in 8, and misses). About half of those references are our estimates from the dose that saturates a face, whereas the calculation is for its best site. The 12 chances that H₂ or CH₄ reacts at a collision with a metal were 1.6 decades off, too high in 12, which passes (rev-vdW-DF2 was 1.0 decades off, too high in 10, and passes). The 43 full layers' densities were 27% off, which misses. On metals the outcome was right for 42 of 43 molecules that react on heating, and 18 of 27 that leave whole, which misses. Another 5 of its slowest cases hadn't ended. No rate was checked for a precursor of Mo, Ru or Hf, on a native oxide, or for any precursor on a layer.", "In r²SCAN+rVV10, 39 bound states moved by 0.02 eV on average (1% of the binding), and by 0.2 eV at most. The tops of 34 fastest reactions moved by 0.11 eV (11% of the barrier): four were lower by 0.1 to 0.5 eV, and three were higher, the worst by 0.8 and 1.2 eV. Once a slower reaction's top fell by 0.5 eV, which made it the fastest. Both searches share their potentials and their rules for sites, so they can miss the same path.", "Outside the rates, energies are electronic ones, extrapolated to no smearing, with no zero-point, thermal or entropy terms and no spin–orbit coupling. They hold for this slab and coverage, and the slab's size wasn't varied for this case.", "The face is one ideal slab, without steps, defects or impurities other than any that its description names, and it carries one such molecule in each cell.", "These are calculated steps on ideal slabs, and no forecast of whether or where a film grows, even where the methods agree. A rule that we built on such steps called 22 of 50 published cases of selective deposition rightly (44%), where always saying “no selectivity” gets 25.", "The Si₃N₄ slab isn't in its lowest form. The values here count from the slab as it was prepared, unless they say otherwise."], "doubts": ["This is one patch of 1.2 nm² of one glass, whose sites differ from each other and from other patches'. Its top has tetrahedra that share an edge, which may be unusually reactive."], "binding": {"value": {"quantity": "adsorption energy, which is negative where it binds. With its sign turned it's the barrier to desorption, if none lies in the way of adsorption", "eV": {"r²SCAN+rVV10": -1.1, "HSE06-D3(BJ)": -1.22, "optB88-vdW": -1.24, "rev-vdW-DF2": -0.93, "ωB97M-V": -1.19}, "agreement": "The slab's 5 methods with dispersion agree on the sign, and span 0.31 eV, or 28% of r²SCAN+rVV10's value."}, "relaxed_poses_above_the_lowest_in_r²SCAN+rVV10_eV": "0.00, 0.03, 0.04, 0.04, 0.11, 0.21. These are the relaxations' own energies, before any search for a lower magnetic state.", "held_by": "1 hydrogen bond between its O and the face's H", "shortest_distances_Å": {"its O to the face's H": 2.22}, "states": {"the surface alone": {"bonded_neighbours_Å": {"H198": "N194 1.01", "H208": "N206 1.01"}, "bader_charges_e": {"H198": 0.38, "H208": 0.37}, "gap_eV": {"r²SCAN+rVV10": 3.77, "HSE06-D3(BJ)": 4.4}, "band_edges_from_the_vacuum_eV": {"r²SCAN+rVV10": {"highest_filled": -4.53, "lowest_empty": -0.76}, "HSE06-D3(BJ)": {"highest_filled": -5.15, "lowest_empty": -0.75}}, "dipole_e_Å": 0.96}, "the free molecule": {"bonded_neighbours_Å": {"Rh211": "O242 2.00, O232 2.00, O218 2.00, O246 2.00, O228 2.00, O214 2.00", "O232": "C230 1.27, Rh211 2.00", "O246": "C244 1.27, Rh211 2.00"}, "bader_charges_e": {"Rh211": 1.52, "O232": -1.13, "O246": -1.13}, "homo_lumo_gap_eV": {"r²SCAN+rVV10": 3.24, "HSE06-D3(BJ)": 4.35}}, "the bound molecule": {"bonded_neighbours_Å": {"H198": "N194 1.01", "H208": "N206 1.02", "Rh211": "O214 1.99, O242 1.99, O246 2.00, O228 2.00, O218 2.00, O232 2.01", "O232": "C230 1.28, Rh211 2.01", "O246": "C244 1.27, Rh211 2.00"}, "bader_charges_e": {"H198": 0.42, "H208": 0.41, "Rh211": 1.51, "O232": -1.14, "O246": -1.13, "sum over the atoms from the gas": -0.02}, "gap_eV": {"r²SCAN+rVV10": 2.63, "HSE06-D3(BJ)": 3.63}, "dipole_e_Å": 0.85}}, "vibrations": {"method": "r²SCAN+rVV10, harmonic, with imaginary wavenumbers written as negative", "moving_atoms": "C15H21O6Rh", "zero_point_energy_less_the_reactants_eV": 0.04, "wavenumbers_per_cm": [3198, 3194, 3193, 3142, 3142, 3141, 3140, 3135, 3132, 3101, 3100, 3099, 3098, 3089, 3085, 3036, 3035, 3032, 3031, 3024, 3013, 1594, 1582, 1578, 1554, 1549, 1546, 1499, 1497, 1488, 1471, 1470, 1467, 1464, 1464, 1464, 1458, 1455, 1454, 1442, 1440, 1431, 1381, 1381, 1379, 1379, 1378, 1371, 1289, 1286, 1284, 1228, 1227, 1225, 1049, 1048, 1047, 1046, 1045, 1044, 1044, 1041, 1031, 1030, 1030, 1025, 968, 964, 961, 951, 950, 946, 834, 791, 789, 708, 702, 700, 679, 676, 673, 667, 651, 647, 565, 563, 562, 477, 472, 470, 445, 444, 437, 354, 352, 344, 294, 276, 274, 269, 268, 257, 242, 227, 215, 201, 197, 194, 187, 175, 172, 157, 155, 101, 87, 81, 79, 74, 68, 62, 58, 55, 49, 40, 39, 36, 23, 21, 19]}, "positions_Å": "N194 4.65 12.14 14.01; H198 5.31 12.51 14.68; N206 6.53 9.60 14.85; H208 6.85 10.29 15.52; Rh211 7.43 13.03 17.77; C212 9.96 11.24 20.66; C213 9.43 11.68 19.33; O214 8.34 12.33 19.39; C215 10.14 11.37 18.17; C216 9.80 11.68 16.85; C217 10.70 11.21 15.75; O218 8.77 12.32 16.46; H219 9.20 10.62 21.16; H220 10.88 10.67 20.57; H221 10.12 12.11 21.29; H222 11.06 10.81 18.30; H223 10.87 12.02 15.04; H224 10.19 10.42 15.19; H225 11.65 10.84 16.12; C226 8.96 16.99 17.76; C227 8.10 15.80 17.44; O228 8.51 14.70 17.95; C229 6.95 15.97 16.66; C230 6.13 14.98 16.12; C231 4.95 15.35 15.28; O232 6.29 13.72 16.26; H233 8.96 17.16 18.83; H234 9.99 16.78 17.46; H235 8.61 17.89 17.24; H236 6.68 17.00 16.43; H237 4.75 16.42 15.28; H238 4.07 14.82 15.65; H239 5.10 15.03 14.24; C240 4.10 14.14 20.15; C241 4.99 13.32 19.26; O242 6.11 13.87 19.00; C243 4.55 12.07 18.81; C244 5.26 11.15 18.02; C245 4.62 9.85 17.65; O246 6.44 11.30 17.55; H247 3.14 13.67 20.31; H248 3.97 15.13 19.72; H249 4.60 14.28 21.11; H250 3.57 11.76 19.12; H251 5.26 9.02 17.96; H252 3.63 9.74 18.10; H253 4.54 9.80 16.56"}, "reactions": [{"sort": "exchange of its acac with the face's N–H", "equation": "N–H* + Rh(acac)₃ → N–Rh(acac)₂* + Hacac", "reacting_bonds": {"where_the_path's_search_began": "at an NH₂ bonded to one Si, with that group's own hydrogen", "bonds_to_form": ["H207–O214", "Rh211–N205"], "bonds_to_break": ["N205–H207"], "bonds_free_to_break_or_stay": ["Rh211–O214", "Rh211–O218"]}, "outcome": "Two saddles were found on the path. Another proposed path has a saddle 0.23 eV lower in r²SCAN+rVV10, but was passed over, as its product was poorer or its other stages higher or not found.", "values": [{"quantity": "barrier, from the bound molecule to the highest saddle", "eV": {"r²SCAN+rVV10": 1.66, "HSE06-D3(BJ)": 1.7, "optB88-vdW": 1.53, "rev-vdW-DF2": 1.58, "ωB97M-V": 1.64}, "agreement": "The slab's 5 methods with dispersion span 0.17 eV, or 10% of r²SCAN+rVV10's value."}, {"quantity": "energy of the highest saddle, from the reactants apart", "eV": {"r²SCAN+rVV10": 0.56, "HSE06-D3(BJ)": 0.47, "optB88-vdW": 0.29, "rev-vdW-DF2": 0.65, "ωB97M-V": 0.46}, "agreement": "The slab's 5 methods with dispersion agree on the sign, and span 0.36 eV, or 64% of r²SCAN+rVV10's value."}, {"quantity": "reaction energy with all the products on the surface, from the reactants apart", "eV": {"r²SCAN+rVV10": -0.13, "HSE06-D3(BJ)": -0.3, "optB88-vdW": -0.4, "rev-vdW-DF2": -0.03, "ωB97M-V": -0.31}, "agreement": "The slab's 5 methods with dispersion agree on the sign, and span 0.37 eV, or 285% of r²SCAN+rVV10's value."}, {"quantity": "reaction energy with the by-product in the gas, from the reactants apart", "eV": {"r²SCAN+rVV10": 1.22, "HSE06-D3(BJ)": 0.97, "optB88-vdW": 0.91, "rev-vdW-DF2": 1.09, "ωB97M-V": 1.15}, "agreement": "The slab's 5 methods with dispersion agree on the sign, and span 0.31 eV, or 25% of r²SCAN+rVV10's value."}, {"quantity": "desorption energy of the by-product, which includes the surface's relaxation afterwards, with no barrier searched for", "eV": {"r²SCAN+rVV10": 1.35, "HSE06-D3(BJ)": 1.26, "optB88-vdW": 1.31, "rev-vdW-DF2": 1.12, "ωB97M-V": 1.46}, "agreement": "The slab's 5 methods with dispersion agree on the sign, and span 0.34 eV, or 25% of r²SCAN+rVV10's value."}], "states": [{"state": "the path's start", "is": "a minimum", "energy_eV": -0.96, "lengths_Å": {"H207–O214": 3.18, "Rh211–N205": 4.4, "N205–H207": 1.02, "Rh211–O214": 2.0, "Rh211–O218": 2.0}, "bonded_neighbours_Å": {"N205": "H207 1.02, H210 1.02, Si141 1.73", "H207": "N205 1.02", "Rh211": "O232 1.99, O228 2.00, O214 2.00, O218 2.00, O246 2.00, O242 2.00", "O214": "C213 1.27, Rh211 2.00", "O218": "C216 1.27, Rh211 2.00"}, "bader_charges_e": {"N205": -1.56, "H207": 0.38, "Rh211": 1.51, "O214": -1.13, "O218": -1.13, "sum over the atoms from the gas": -0.03}, "gap_eV": {"r²SCAN+rVV10": 2.73, "HSE06-D3(BJ)": 3.68}, "dipole_e_Å": 1.07}, {"state": "saddle 1", "is": "a saddle", "energy_eV": 0.56, "lengths_Å": {"H207–O214": 3.1, "Rh211–N205": 2.79, "N205–H207": 1.01, "Rh211–O214": 2.62, "Rh211–O218": 2.04}, "angles_deg": {"N205–H207–O214": 55, "Rh211–O214–H207": 61, "H207–N205–Rh211": 87, "O214–Rh211–N205": 59, "O218–Rh211–N205": 120}, "imaginary_wavenumber_per_cm": 95, "bonded_neighbours_Å": {"N205": "H207 1.01, H210 1.01, Si141 1.71", "H207": "N205 1.01", "Rh211": "O232 1.96, O246 2.00, O228 2.00, O242 2.00, O218 2.04", "O214": "C213 1.25", "O218": "C216 1.28, Rh211 2.04"}, "bader_charges_e": {"N205": -1.6, "H207": 0.41, "Rh211": 1.48, "O214": -1.22, "O218": -1.14}, "gap_eV": {"r²SCAN+rVV10": 1.88, "HSE06-D3(BJ)": 2.99}, "dipole_e_Å": 1.11}, {"state": "intermediate 1", "is": "a minimum", "energy_eV": -0.89, "lengths_Å": {"H207–O214": 3.3, "Rh211–N205": 2.08, "N205–H207": 1.02, "Rh211–O214": 4.07, "Rh211–O218": 2.04}}, {"state": "saddle 2", "is": "a saddle", "energy_eV": 0.25, "lengths_Å": {"H207–O214": 1.02, "Rh211–N205": 2.06, "N205–H207": 1.82, "Rh211–O214": 3.8, "Rh211–O218": 2.06}, "angles_deg": {"N205–H207–O214": 148, "Rh211–O214–H207": 21, "H207–N205–Rh211": 95, "O214–Rh211–N205": 44, "O218–Rh211–N205": 79}, "imaginary_wavenumber_per_cm": 60, "bonded_neighbours_Å": {"N205": "H210 1.03, Si141 1.73, Rh211 2.06", "H207": "O214 1.02", "Rh211": "O242 1.96, O246 1.99, O228 2.01, O218 2.06, O232 2.06, N205 2.06", "O214": "H207 1.02, C213 1.31", "O218": "C216 1.26, Rh211 2.06"}, "bader_charges_e": {"N205": -1.54, "H207": 0.66, "Rh211": 1.44, "O214": -1.22, "O218": -1.17}, "gap_eV": {"r²SCAN+rVV10": 1.77, "HSE06-D3(BJ)": 2.74}, "dipole_e_Å": 1.59}, {"state": "the path's end", "is": "a minimum", "energy_eV": -0.13, "lengths_Å": {"H207–O214": 1.0, "Rh211–N205": 2.03, "N205–H207": 3.35, "Rh211–O214": 4.1, "Rh211–O218": 2.06}, "bonded_neighbours_Å": {"N205": "H210 1.02, Si141 1.70, Rh211 2.03", "H207": "O214 1.00", "Rh211": "O242 1.96, O246 1.99, O228 2.02, O232 2.06, O218 2.06, N205 2.03", "O214": "H207 1.00, C213 1.32", "O218": "C216 1.27, Rh211 2.06"}, "bader_charges_e": {"N205": -1.56, "H207": 0.65, "Rh211": 1.45, "O214": -1.19, "O218": -1.17}, "gap_eV": {"r²SCAN+rVV10": 1.62, "HSE06-D3(BJ)": 2.65}, "dipole_e_Å": 1.32}, {"state": "the surface after the step", "is": "a minimum", "lengths_Å": {"Rh211–N205": 1.95}, "bonded_neighbours_Å": {"N205": "H210 1.02, Si141 1.73, Rh211 1.95", "Rh211": "O242 1.95, O246 1.99, O228 2.02, O232 2.07, N205 1.95"}, "bader_charges_e": {"N205": -1.48, "Rh211": 1.32}, "gap_eV": {"r²SCAN+rVV10": 1.51, "HSE06-D3(BJ)": 2.59}, "band_edges_from_the_vacuum_eV": {"r²SCAN+rVV10": {"highest_filled": -4.39, "lowest_empty": -2.89}, "HSE06-D3(BJ)": {"highest_filled": -4.97, "lowest_empty": -2.38}}, "dipole_e_Å": 1.13}, {"state": "the leaving gas", "is": "a molecule of C₅H₈O₂", "lengths_Å": {"H207–O214": 1.03}, "bonded_neighbours_Å": {"H207": "O214 1.03", "O214": "H207 1.03, C213 1.31", "O218": "C216 1.25"}, "bader_charges_e": {"H207": 0.64, "O214": -1.2, "O218": -1.2}, "homo_lumo_gap_eV": {"r²SCAN+rVV10": 4.08, "HSE06-D3(BJ)": 4.96}}], "vibrations_at_its_top": {"method": "r²SCAN+rVV10, harmonic, with imaginary wavenumbers written as negative", "moving_atoms": "C15H23NO6Rh", "zero_point_energy_less_the_reactants_eV": 0.01, "wavenumbers_per_cm": [3563, 3439, 3191, 3183, 3180, 3144, 3141, 3132, 3127, 3122, 3104, 3103, 3101, 3094, 3092, 3091, 3073, 3037, 3027, 3025, 3023, 3021, 2999, 1626, 1597, 1590, 1577, 1548, 1544, 1542, 1505, 1498, 1489, 1479, 1476, 1473, 1471, 1465, 1464, 1463, 1460, 1457, 1450, 1443, 1437, 1381, 1376, 1375, 1371, 1370, 1357, 1287, 1284, 1274, 1221, 1219, 1199, 1049, 1048, 1045, 1043, 1043, 1039, 1038, 1036, 1030, 1028, 1027, 1026, 963, 961, 959, 951, 949, 940, 915, 787, 779, 765, 739, 713, 703, 674, 670, 667, 663, 657, 652, 644, 568, 557, 555, 547, 473, 468, 446, 438, 433, 431, 403, 343, 330, 324, 310, 294, 283, 270, 264, 262, 241, 238, 228, 221, 219, 208, 201, 178, 172, 164, 150, 138, 118, 107, 98, 88, 85, 74, 69, 63, 59, 53, 48, 42, 33, 26, 17, 11, -108]}, "positions_Å": {"saddle 1": "Si141 14.70 1.90 13.27; N205 14.12 1.83 14.87; H207 13.53 2.60 15.17; H210 13.71 0.94 15.15; Rh211 15.00 1.65 17.52; C212 13.51 -2.59 16.21; C213 13.58 -1.33 17.04; O214 13.54 -0.24 16.44; C215 13.61 -1.46 18.44; C216 13.61 -0.36 19.29; C217 13.36 -0.54 20.76; O218 13.79 0.86 18.95; H219 14.16 -2.46 15.34; H220 13.80 -3.48 16.77; H221 12.49 -2.73 15.85; H222 13.53 -2.44 18.88; H223 12.59 0.16 21.09; H224 14.27 -0.30 21.31; H225 13.06 -1.56 21.01; C226 12.68 5.16 18.07; C227 13.72 4.09 18.29; O228 13.69 3.15 17.44; C229 14.62 4.23 19.35; C230 15.67 3.37 19.67; C231 16.54 3.67 20.86; O232 16.01 2.29 19.07; H233 11.78 4.72 17.66; H234 12.45 5.70 18.98; H235 13.06 5.88 17.33; H236 14.50 5.09 19.98; H237 16.40 2.90 21.61; H238 16.31 4.64 21.29; H239 17.59 3.64 20.56; C240 18.33 3.55 15.71; C241 17.46 2.44 16.24; O242 16.27 2.80 16.48; C243 18.01 1.17 16.43; C244 17.37 0.08 17.02; C245 18.11 -1.23 17.12; O246 16.21 0.06 17.53; H247 19.35 3.22 15.51; H248 18.34 4.37 16.43; H249 17.88 3.94 14.79; H250 19.03 1.02 16.09; H251 18.51 -1.34 18.13; H252 17.40 -2.06 16.97; H253 18.93 -1.30 16.40", "the surface after the step": "Si141 14.69 1.90 13.25; N205 14.16 1.75 14.89; H210 14.24 0.75 15.12; Rh211 14.91 2.68 16.43; C226 14.03 6.81 15.71; C227 14.50 5.58 16.44; O228 14.38 4.50 15.76; C229 14.97 5.70 17.74; C230 15.31 4.65 18.61; C231 15.72 4.97 20.03; O232 15.29 3.42 18.34; H233 12.94 6.85 15.73; H234 14.41 7.72 16.17; H235 14.33 6.76 14.66; H236 15.04 6.70 18.14; H237 15.05 4.47 20.72; H238 15.71 6.04 20.23; H239 16.72 4.58 20.20; C240 19.06 3.18 16.13; C241 17.74 2.51 16.36; O242 16.74 3.29 16.16; C243 17.70 1.17 16.76; C244 16.56 0.43 17.09; C245 16.71 -1.00 17.52; O246 15.36 0.85 17.09; H247 19.83 2.47 15.87; H248 19.35 3.71 17.05; H249 18.95 3.92 15.34; H250 18.65 0.67 16.83; H251 16.43 -1.10 18.57; H252 16.02 -1.62 16.94; H253 17.73 -1.36 17.39"}}], "rates": {"about": "Rates are by transition-state theory, from each named method's energies on r²SCAN+rVV10's structures, with a value for each temperature. The spread is the range of the methods' logarithms. rev-vdW-DF2 and optB88-vdW are close kin, so their agreement shows little. Gases are ideal, with their translation, rigid rotation, symmetry number and spin. Calculated vibrations are r²SCAN+rVV10's harmonic ones, of the whole molecule and of the surface's light atoms that it engages. A small imaginary one counts as real, and any under 50 cm⁻¹ is raised to that. Every site is taken to cover 0.2 nm², to match the calculated one, to ignore its neighbours and to trap each molecule that strikes it while it's empty. Desorption follows from that by detailed balance. “At once” marks a constant over kT/h, about 10¹³ s⁻¹, where this theory fails and no spread is given. A reaction's rate is how fast an unreacted site is converted for good, if that were its only reaction. A product can fall back until its by-product leaves, or until a further step uses it up, which is assumed to take a second. Only the time that a site spends unreacted is counted, so a rate can exceed that step's. The rate includes the wait for a molecule, so it can't exceed the collisions, and methods that all reach that limit may still differ on the barrier. Tunnelling, other conformers and a weakly bound molecule's free gliding are left out, so the spread isn't the whole error. These are single steps on an ideal face, and not rates of growth.", "celsius": [150, 250, 350, 450], "gas_pressure_Pa": 10, "log10_collisions_with_a_site_per_second": [4.1, 4.1, 4.0, 4.0], "the_whole_molecule": {"vibrations": "calculated", "entropy_of_adsorption_J_per_mol_K_at_250_C_and_1_bar": -220, "desorption": {"log10_prefactor_per_second_at_250_C": 19.3, "arrhenius_activation_energy_eV_at_250_C": {"r²SCAN+rVV10": 0.99, "rev-vdW-DF2": 0.82, "optB88-vdW": 1.14, "HSE06-D3(BJ)": 1.11, "ωB97M-V": 1.08}, "log10_rate_constant_per_second": {"r²SCAN+rVV10": [7.5, 9.8, 11.3, 12.4], "rev-vdW-DF2": [9.6, 11.5, 12.7, "at once"], "optB88-vdW": [5.8, 8.4, 10.1, 11.4], "HSE06-D3(BJ)": [6.0, 8.6, 10.3, 11.5], "ωB97M-V": [6.4, 8.9, 10.6, 11.7], "spread": [3.8, 3.1, 2.6, null]}}, "log10_share_of_sites_taken_if_it_did_not_react": {"r²SCAN+rVV10": [-3.4, -5.7, -7.3, -8.4], "rev-vdW-DF2": [-5.5, -7.4, -8.7, -9.6], "optB88-vdW": [-1.7, -4.3, -6.1, -7.4], "HSE06-D3(BJ)": [-1.9, -4.5, -6.3, -7.5], "ωB97M-V": [-2.3, -4.9, -6.5, -7.7], "spread": [3.8, 3.1, 2.6, 2.2]}}, "reactions": [{"equation": "N–H* + Rh(acac)₃ → N–Rh(acac)₂* + Hacac", "vibrations": "calculated", "over_its_transition_state_from_the_bound_molecule": {"log10_prefactor_per_second_at_250_C": 12.3, "arrhenius_activation_energy_eV_at_250_C": {"r²SCAN+rVV10": 1.64, "rev-vdW-DF2": 1.56, "optB88-vdW": 1.51, "HSE06-D3(BJ)": 1.68, "ωB97M-V": 1.62}, "log10_rate_constant_per_second": {"r²SCAN+rVV10": [-7.2, -3.5, -1.0, 0.9], "rev-vdW-DF2": [-6.2, -2.7, -0.3, 1.5], "optB88-vdW": [-5.7, -2.3, 0.0, 1.7], "HSE06-D3(BJ)": [-7.7, -3.8, -1.3, 0.6], "ωB97M-V": [-7.0, -3.3, -0.8, 1.0], "spread": [2.0, 1.5, 1.3, 1.1]}}, "log10_reverse_rate_constant_per_second": {"r²SCAN+rVV10": [5.4, 7.0, 8.1, 8.8], "rev-vdW-DF2": [5.5, 7.1, 8.1, 8.9], "optB88-vdW": [5.4, 7.0, 8.0, 8.8], "HSE06-D3(BJ)": [4.5, 6.2, 7.4, 8.3], "ωB97M-V": [4.5, 6.3, 7.4, 8.3], "spread": [1.0, 0.9, 0.7, 0.6]}, "desorption_of_its_by_product": {"log10_prefactor_per_second_at_250_C": 19.3, "arrhenius_activation_energy_eV_at_250_C": {"r²SCAN+rVV10": 1.21, "rev-vdW-DF2": 0.98, "optB88-vdW": 1.17, "HSE06-D3(BJ)": 1.13, "ωB97M-V": 1.32}, "log10_rate_constant_per_second": {"r²SCAN+rVV10": [4.9, 7.7, 9.6, 10.9], "rev-vdW-DF2": [7.6, 9.9, 11.4, 12.4], "optB88-vdW": [5.4, 8.1, 9.9, 11.1], "HSE06-D3(BJ)": [5.9, 8.5, 10.2, 11.4], "ωB97M-V": [3.6, 6.6, 8.6, 10.1], "spread": [4.0, 3.3, 2.8, 2.3]}}, "log10_chance_that_a_colliding_molecule_reacts_before_it_leaves": {"r²SCAN+rVV10": [-15.3, -13.4, -12.3, -11.5], "rev-vdW-DF2": [-15.8, -14.1, -13.0, -12.1], "optB88-vdW": [-11.8, -10.7, -10.1, -9.6], "HSE06-D3(BJ)": [-13.7, -12.4, -11.5, -10.9], "ωB97M-V": [-14.5, -12.4, -11.4, -10.8], "spread": [4.0, 3.4, 2.9, 2.5]}, "log10_rate_per_site_per_second": {"r²SCAN+rVV10": [-11.2, -9.3, -8.2, -7.5], "rev-vdW-DF2": [-11.7, -10.1, -9.0, -8.1], "optB88-vdW": [-7.7, -6.6, -6.0, -5.6], "HSE06-D3(BJ)": [-9.6, -8.4, -7.5, -6.9], "ωB97M-V": [-10.4, -8.4, -7.4, -6.8], "spread": [4.0, 3.5, 3.0, 2.5]}}]}, "run_times": ["placing of the adsorbate's starts, by geometry alone: 14 s on 4 vCPUs (AMD EPYC).", "relaxations with a learned potential, and not DFT, 2 runs (253 atoms): 3 to 117 s each on one shared H100.", "anneals by molecular dynamics, and relaxations with a learned potential, and not DFT, 2 runs (238 to 253 atoms): 63 to 101 s each on one shared H100.", "search for poses with the learned potential PET-MAD-S 1.6.0 and D3 (253 atoms): 4,691 s on 16 vCPUs (AMD EPYC).", "r²SCAN+rVV10 relaxation, with the learned potential PET-MAD choosing the steps, 11 runs (210 to 253 atoms): 72 to 685 s each on 16 vCPUs (AMD EPYC, Intel Xeon).", "r²SCAN+rVV10 single point, with a search for lower electronic states, 11 runs (210 to 253 atoms): 88 to 1,480 s each on 16 vCPUs (AMD EPYC, Intel Xeon).", "r²SCAN+rVV10 relaxation of a molecule in the DFT code, with the learned potential PET-MAD choosing the steps (43 atoms): 67 s on 16 vCPUs (AMD EPYC).", "r²SCAN+rVV10 single point of a molecule in the DFT code, with a search for lower electronic states (43 atoms): 64 s on 16 vCPUs (AMD EPYC).", "search for the step's paths with the learned potential PET-MAD and D3(BJ) (253 atoms): 26,359 s on 16 vCPUs (AMD EPYC).", "first guesses at the step's saddles with the learned potential PET-MAD and D3(BJ) (253 atoms): 1,035 s on 16 vCPUs (AMD EPYC).", "searches for saddles and their ends with a learned potential, and not DFT, 3 runs (253 atoms): 75 to 1,104 s each on one shared H100.", "turning groups about their bonds, with no energies: 6 s on 4 vCPUs (AMD EPYC).", "checks of the proposed structures with the learned potential PET-MAD and D3(BJ) (253 atoms): 1,308 s on 8 vCPUs (AMD EPYC).", "r²SCAN+rVV10 search for saddles and their ends in the DFT code, with the learned potential PET-MAD choosing the steps (253 atoms): 7,859 s on 32 vCPUs (Intel Xeon).", "r²SCAN+rVV10 search for saddles and their ends in the DFT code, with the learned potential PET-MAD choosing the steps, 2 runs (253 atoms): 3,939 to 4,692 s each on 16 vCPUs (Intel Xeon).", "r²SCAN+rVV10 relaxation of a molecule in the DFT code, with the learned potential PET-MAD choosing the steps (15 atoms): 28 s on 8 vCPUs (AMD EPYC).", "r²SCAN+rVV10 single point of a molecule in the DFT code, with a search for lower electronic states (15 atoms): 28 s on 8 vCPUs (AMD EPYC).", "rev-vdW-DF2 single point of a molecule in the DFT code, with a search for lower electronic states (43 atoms): 48 s on 16 vCPUs (AMD EPYC).", "optB88-vdW single point of a molecule in the DFT code, with a search for lower electronic states (43 atoms): 53 s on 16 vCPUs (AMD EPYC).", "HSE06-D3(BJ) single point of a molecule in the DFT code, with a search for lower electronic states (43 atoms): 285 s on 16 vCPUs (AMD EPYC).", "a run of the DFT code that needed more memory, 3 runs (43 to 253 atoms): 340 to 590 s each on 16 vCPUs (AMD EPYC, Intel Xeon).", "ωB97M-V single point of a molecule in the DFT code, with a search for lower electronic states (43 atoms): 356 s on 32 vCPUs (AMD EPYC).", "rev-vdW-DF2 single point of a molecule in the DFT code, with a search for lower electronic states (15 atoms): 37 s on 8 vCPUs (Intel Xeon).", "optB88-vdW single point of a molecule in the DFT code, with a search for lower electronic states (15 atoms): 37 s on 8 vCPUs (Intel Xeon).", "HSE06-D3(BJ) single point of a molecule in the DFT code, with a search for lower electronic states (15 atoms): 24 s on 8 vCPUs (AMD EPYC).", "ωB97M-V single point of a molecule in the DFT code, with a search for lower electronic states (15 atoms): 61 s on 8 vCPUs (AMD EPYC).", "rev-vdW-DF2 single point, with a search for lower electronic states, 2 runs (210 to 253 atoms): 106 to 431 s each on 16 vCPUs (AMD EPYC, Intel Xeon).", "optB88-vdW single point, with a search for lower electronic states, 2 runs (210 to 253 atoms): 80 to 90 s each on 16 vCPUs (AMD EPYC).", "HSE06-D3(BJ) single point, with a search for lower electronic states (210 atoms): 19 s on one H100.", "ωB97M-V single point, with a search for lower electronic states (210 atoms): 53 s on one H200.", "rev-vdW-DF2 single points on 5 structures in the DFT code, with a search for lower electronic states (253 atoms): 780 s on 16 vCPUs (Intel Xeon).", "optB88-vdW single points on 5 structures in the DFT code, with a search for lower electronic states (253 atoms): 1,084 s on 16 vCPUs (AMD EPYC).", "HSE06-D3(BJ) single points on 5 structures in the DFT code, with a search for lower electronic states (253 atoms): 3,808 s on 16 vCPUs (AMD EPYC).", "ωB97M-V single points on 5 structures in the DFT code, with a search for lower electronic states (253 atoms): 11,336 s on 32 vCPUs (AMD EPYC).", "r²SCAN+rVV10 force constants by finite differences in the DFT code, 19 runs (43 to 253 atoms): 324 to 5,162 s each on 16 vCPUs (AMD EPYC, Intel Xeon).", "HSE06-D3(BJ) single point, with a search for lower electronic states (253 atoms): 525 s on 16 vCPUs (AMD EPYC).", "ωB97M-V single point, with a search for lower electronic states (253 atoms): 1,541 s on 32 vCPUs (AMD EPYC).", "r²SCAN+rVV10 force constants by finite differences in the DFT code (15 atoms): 486 s on 8 vCPUs (AMD EPYC)."]}